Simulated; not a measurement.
{"formula": "CdIn4As4S", "space_group": "R3m", "property": "point defect", "of": {"defect": "As on S's site"}, "method": {"name": "r²SCAN+rVV10 supercell at one k-point, searched from several starting structures in PBEsol, corrected for its size, and set against HSE06's band edges", "program": "VASP 6.6.1, with our DFT code for the band edges and the permittivity, and pydefect 0.10.1 for the correction", "known_error": "This sort of defect wasn't checked systematically, but donors' levels deeper than 0.1 eV were 0.4 eV from measured ones on average, and anion vacancies' 0.6 eV; formation energies were 0.5 eV off for Schottky and Frenkel pairs, nearly all in halides, and a like calculation of neutral oxygen vacancies was 0.8 eV off."}, "notes": ["Only the nearest neighbours are listed, so longer bonds may be left out."], "caution": "Some of these results are doubtful; see the notes after them.", "structure": {"cell": {"a": 4.275, "c": 52.262}, "sites": [["Cd", "3a", 0, 0, 0], ["In", "3a", 0, 0, 0.1996], ["In", "3a", 0, 0, 0.3983], ["In", "3a", 0, 0, 0.6003], ["In", "3a", 0, 0, 0.7988], ["As", "3a", 0, 0, 0.1489], ["As", "3a", 0, 0, 0.5496], ["As", "3a", 0, 0, 0.7481], ["As", "3a", 0, 0, 0.9504], ["S", "3a", 0, 0, 0.3504]], "relaxed_in": "r²SCAN+rVV10", "starting_structure": "a calculated one from the Materials Project"}, "values": {"host_band_gap_eV": 0.47, "stable_charges": [0, -1], "transition_levels": [{"charges": "0/-1", "above_valence_band_eV": 0.04, "below_conduction_band_eV": 0.44, "kind": "shallow acceptor"}], "formation_energy_with_fermi_level_at_valence_band_top_eV": {"0": 0.54, "-1": 0.58}, "formation_energy_with_fermi_level_in_mid_gap_eV": 0.34, "growth_for_these_energies": {"favours_the_defect": "most", "chemical_potentials_from_elements_at_0_K_eV": {"As": -0.1, "S": -1.38}, "in_equilibrium_with": ["the phases into which the crystal would decompose, in its place", "solid CdS from the Materials Project", "solid CdAs from the Materials Project"]}, "opposite_growth": {"chemical_potentials_from_elements_at_0_K_eV": {"As": -0.72, "S": -1.41}, "in_equilibrium_with": ["the phases into which the crystal would decompose, in its place", "solid InAs from the Materials Project", "solid InS from the Materials Project"], "adds_to_formation_energy_eV": 0.59}}, "ground_state": {"method": "r²SCAN+rVV10", "program": "our DFT code", "energy_above_hull_meV_per_atom": 13, "magnetic_order": "none"}, "notes_on_the_results": {"notes": ["Charges from +1 to −1 were calculated, in a supercell of 70 atoms whose images lie 11.3 Å apart. There, at one mean-value k-point, away from Γ, VASP relaxed ten defect structures with PBEsol, and then, with r²SCAN+rVV10, the best at each charge that the defect held. A relaxation stops, often at its first step in the second functional, once it is predicted to gain under 4 meV more in the first or 8 meV in the second, and that gain is counted. One that runs out of steps may have up to 50 meV left. The size correction (after Kumagai and Oba) uses a static permittivity of 12.6 to 12.9 by axis, from our DFT code's perturbation theory with r²SCAN. That functional gives this crystal a direct gap of only 0.19 eV, so the permittivity is a rough one, from a coarse k-mesh that avoids the points of high symmetry.", "Aligned by the mean electrostatic potential, HSE06's valence-band top lies 0.14 eV below r²SCAN+rVV10's, and its conduction-band bottom 0.17 eV above r²SCAN+rVV10's, whose gap is 0.16 eV with the supercell's settings. Unless it is said below, a deep level stays put while those edges move, so its depth changes by that edge's shift.", "The level (0/−1) is shallow: no deeper state of its hole was found by a search that began in PBEsol, and a hydrogen-like model with a calculated band mass of 0.44 free-electron masses binds it by roughly 0.036 eV.", "At a charge of −1, it has 1 In at 2.52 Å and 3 Cd at 2.60 Å, where S had 1 In at 2.51 Å and 3 Cd at 2.62 Å.", "These energies put the crystal 13 meV per atom above its competing phases of other formulas, which is within the functional's error, so it is taken as level with them, which narrows the chemical potentials' range or fixes them.", "With the Fermi level at the valence-band top, the formation energy is 1.83 eV at a charge of +1. By these runs that charge is never stable, and in a larger cell the defect may not keep it.", "The remaining notes are on the crystal's structure and ground state.", "In r²SCAN+rVV10, a gap as narrow as this crystal's is often half the real one, or less."]}, "run_times": {"this_property": ["Our DFT code, r²SCAN single point, 2 runs (10 atoms): 8 s (49 k-points) and 16 s (169 k-points) on 4 vCPUs (AMD EPYC).", "Our DFT code, r²SCAN single point with band energies, 4 runs (10 atoms, 100 k-points): from 12 s (bands at 8 k-points) to 32 s (bands at 55 k-points) on 4 vCPUs, summing to 70 s.", "Our DFT code, HSE06 single point (10 atoms, 64 k-points): 59 s on 16 vCPUs (AMD EPYC).", "Our DFT code, HSE06 single point with band energies (10 atoms, 64 k-points, bands at 3 k-points): 1.8 min on 16 vCPUs (AMD EPYC).", "Our DFT code, r²SCAN DFPT permittivity and Born charges with their ground state (10 atoms, 25 k-points): 3.0 min on 4 vCPUs (AMD EPYC 9R45).", "Our DFT code, r²SCAN DFPT Γ-point phonons with their ground state (10 atoms, 25 k-points): 42 min on 4 vCPUs (Intel Xeon 6975P-C).", "pydefect, finite-size charge corrections, 9 runs: 2 to 3 s each on 4 vCPUs (AMD EPYC), summing to 19 s.", "Its runs, timed or not, include those on the perfect crystal, and any on an element, but not those behind its hull of competing phases."]}}